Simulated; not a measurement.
{"formula": "Ba2Sn", "space_group": "Pnma", "property": "elastic stiffness", "method": {"name": "r²SCAN, from the stresses under strains of about 1% with the atoms relaxed, at 0 K", "program": "dft", "known_error": "In our tests of r²SCAN on semiconductors and insulators without moments, the bulk modulus was typically 6% from the measured one (167 crystals), and the shear modulus 4%, mostly too high (57)."}, "notes": ["The constants are the independent ones, in Voigt's notation, with x along a and y in the plane of a and b.", "The first three moduli are a polycrystal's, as Hill's means of Reuss's and Voigt's bounds, and they give the sound speeds and the Debye temperature. The hydrostatic bulk modulus is a single crystal's, in the limit of zero pressure. The minimum conductivity is Cahill's estimate of what vibrations alone would carry in the same solid fully disordered, at high temperature, and isn't the crystal's.", "An elastically stable crystal can still have unstable vibrations.", "The values leave out spin–orbit coupling.", "The remaining notes are on the crystal's structure and ground state.", "The ground state's two gaps alone don't show whether spin–orbit coupling has inverted the bands."], "caution": "The crystal's structure or ground state is in some doubt; see the notes after the results.", "structure": {"cell": {"a": 8.816, "b": 5.672, "c": 10.656}, "sites": [["Ba", "4c", 0.0202, 0.25, 0.178], ["Ba", "4c", 0.1533, 0.25, 0.5795], ["Sn", "4c", 0.2491, 0.25, 0.8975]], "relaxed_in": "r²SCAN", "starting_structure": "a calculated one from the Materials Project"}, "values": {"bulk_modulus_GPa": 21.6, "shear_modulus_GPa": 11.4, "young_modulus_GPa": 29.1, "poisson_ratio": 0.27, "elastically_stable": true, "elastic_constants_GPa": {"C11": 25.5, "C12": 15.0, "C13": 14.7, "C22": 38.4, "C23": 17.9, "C33": 41.1, "C44": 10.0, "C55": 13.0, "C66": 17.3}, "density_g_per_cm3": 4.9, "hydrostatic_bulk_modulus_GPa": 20.9, "bulk_modulus_bounds_GPa": [20.9, 22.2], "shear_modulus_bounds_GPa": [11.0, 11.9], "universal_anisotropy_index": 0.49, "bulk_over_shear_modulus": 1.89, "young_moduli_along_x_y_z_GPa": [17.8, 27.0, 29.7], "linear_compressibilities_along_x_y_z_per_TPa": [27.1, 10.8, 9.91], "longitudinal_sound_speed_km_per_s": 2.74, "transverse_sound_speed_km_per_s": 1.53, "mean_sound_speed_km_per_s": 1.7, "debye_temperature_K": 143, "minimum_lattice_thermal_conductivity_W_per_m_K": 0.26}, "ground_state": {"method": "r²SCAN", "program": "dft", "energy_above_hull_meV_per_atom": 0, "magnetic_order": "none"}, "notes_on_the_results": {"notes": ["The remaining notes are on the crystal's structure and ground state.", "In r²SCAN, a gap as narrow as this crystal's is often half the real one, or less."]}, "run_times": {"this_property": ["r²SCAN relaxation in a fixed cell for the elastic constants, 6 runs (12 atoms, 420 k-points): from 96 s (3 steps) to 3.1 min (5 steps) on 16 vCPUs (AMD EPYC), summing to 15 min."]}}